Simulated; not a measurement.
{"formula": "CuSe2", "space_group": "Pa-3", "property": "vacancy", "of": {"defect": "Se vacancy", "charge": 0}, "method": {"name": "r²SCAN supercell, relaxed in a fixed cell", "program": "dft", "known_error": "In 25 pure metals the vacancy's energy was 0.3 eV from the measured one on average and up to 1.1 eV off; no alloy or metallic compound was checked, and of magnetic compounds only two oxides, whose O vacancies were 0.3 and 0.9 eV too high."}, "notes": ["It is in a supercell of 48 atoms that repeats every 10.6 Å.", "The remaining notes are on the crystal's structure and ground state.", "The measured crystal that matches it was made under high pressure, and may be only metastable at normal pressure.", "A real form can lie above another if it is made at high pressure or temperature. DFT can also misrank two forms, as r²SCAN puts rutile above anatase, and hcp Co above bcc."], "caution": "Some of these results are doubtful; see the notes after them.", "structure": {"cell": {"a": 6.132}, "sites": [["Cu", "4a", 0, 0, 0], ["Se", "8c", 0.3901, 0.3901, 0.3901]], "relaxed_in": "r²SCAN", "starting_structure": "a measured one from the Crystallography Open Database"}, "values": {"formation_energy_with_its_atom_put_in_its_element_eV": 0.78, "the_same_with_no_atom_moved_eV": 1.31, "element_as": "trigonal Se (space group P3_121)", "change_of_net_moment_muB": 0.0}, "ground_state": {"method": "r²SCAN", "program": "dft", "energy_above_hull_meV_per_atom": 9, "magnetic_order": "none"}, "notes_on_the_results": {"notes": ["Relaxing moves the nearest atoms: 1 Se by 0.10 Å inwards; 3 Cu by 0.23 Å outwards.", "A learned potential (PET-OMat) gave DFT its first guess, and found no other low minimum by pushing the atoms around this vacancy.", "The crystal lies above a mixture that has elemental Se, so Se's chemical potential in it may be above the element's, which would raise the energy by as much.", "The remaining notes are on the crystal's structure and ground state.", "Another structure of this formula, a measured one (COD 4105298) in space group Pnnm, lies 6 meV per atom below the crystal."]}, "run_times": {"this_property": ["The learned potential PET-OMat, relaxations of a supercell with a vacancy (47 atoms, 1 defect position): 29 s on 16 vCPUs (AMD EPYC).", "r²SCAN relaxation in a fixed cell, 2 runs (3×3×3 k-mesh, 5 steps): 66 s (48 atoms) and 84 s (47 atoms) on 16 vCPUs (Intel Xeon).", "r²SCAN single point, 4 runs (47 atoms): from 34 s (3×3×3 k-mesh) to 4.8 min (6×6×6 k-mesh) on 16 vCPUs (Intel Xeon), summing to 8.9 min.", "r²SCAN single point, 2 runs (12 atoms): 13 s (108 k-points) and 42 s (864 k-points) on 4 vCPUs (Intel Xeon).", "Together these used 3.2 vCPU-hours.", "Its runs, timed or not, include those on the perfect crystal, but not any shared ones behind its element's energy."]}}